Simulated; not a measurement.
{"material": "amorphous In₅₄Zn₂₉Al₁₁Ga₆ oxide", "family": "amorphous oxide semiconductors", "design": {"base": "In", "second": "Ga", "second_percent": 6, "third": "Al", "third_percent": 11, "fourth": "Zn", "fourth_percent": 29}, "nominal_atomic_percent": {"Al": 4.67, "Ga": 2.55, "In": 22.93, "O": 57.54, "Zn": 12.31}, "method": "One cell of this glass, which learned potentials quenched from the melt and DFT then relaxed. One cell's values scatter about the glass's. Springs kept the hot anions from pairing. So fast a quench leaves more disorder than a real glass has, and the composition may really crystallise or unmix. VASP then calculated the cells in r²SCAN+rVV10 at one k-point, without spin. A cell counts as relaxed if no force is over 0.15 eV/Å. A learned potential proposes how the ions follow a strain or a field, and directions in which it slides are pinned. That can leave one cell's modulus a fifth too high. The moduli are Voigt's averages, an upper bound. Neighbours are counted within 1.32 times the cation's usual distance to its three nearest anions, and their means are over the cations. The mean bond length averages each kind of bond's median. The formation energy is from the elements' crystals and molecules, whose runs had their own cutoff and k-meshes, with no correction. The electrons' responses are plain r²SCAN's. ε∞ is from our DFT code, by perturbation theory on a 3×3×3 mesh, with the cells as VASP had relaxed them. The ions' part of κ is VASP's, with Born charges from a finite field at one k-point. The spectrum is VASP's, of independent electrons on a 3×3×3 mesh, with the empty bands raised by HSE06's shift. Tauc's line is fitted where α is 30,000 to 200,000 per cm, and no gap is given where it ends well below the cells' lowest transitions. The index is at 633 nm, from our DFT code's ε∞, with that spectrum's dispersion.", "check_against_measurements": {"summary": "Against measurements on dense films and bulk glasses of oxides and oxynitrides, this method's mean error, and its root-mean-square error in a change, were: density 1% low and 5% (45 cases); Young's modulus 18% low and 21% (29 cases); index 1% high and 3% (34 cases); dielectric constant κ 3% low and 37% (76 cases); Tauc gap 13% low and 23% (31 cases, and 1 with no value). Over amorphous materials of all sorts, they were 1% high and 2% for 50 bond lengths, and 1% high and 13% for 53 coordination numbers. No formation energy or thermal conductivity was compared. Those cases had ε∞ from VASP's finite field at one k-point, so the index and κ with our DFT code's ε∞ haven't been compared with measurements.", "properties": {"density": {"bar": "met", "least_change_taken_as_resolved": "12%"}, "Young's modulus": {"bar": "missed, with an error in a change of 21% (23% among films), against a bar of 11% and 64% for predicting no change", "least_change_taken_as_resolved": "26%"}, "refractive index": {"bar": "missed, with an error in a change of 4.1% among films, against a bar of 3.5% and 19% for predicting no change", "least_change_taken_as_resolved": "7%"}, "dielectric constant κ": {"bar": "missed, with an error in a change of 37% (45% among films), against a bar of 15% and 90% for predicting no change", "least_change_taken_as_resolved": "57%"}, "mean bond length": {"bar": "missed, with an error in a change of 2.7% among films, against a bar of 2% and 22% for predicting no change", "least_change_taken_as_resolved": "4%"}, "mean coordination number": {"bar": "missed, with an error in a change of 13% (15% among films), against a bar of 10% and 69% for predicting no change", "least_change_taken_as_resolved": "17%"}}}, "atoms_in_the_cell": {"Al": 5, "Ga": 3, "In": 22, "O": 57, "Zn": 12}, "density_g_per_cm3": 5.824, "youngs_modulus_gpa": 79.454, "mean_coordination": 4.762, "mean_bond_length_angstrom": 2.047, "formation_energy_ev_per_atom": -1.89, "static_dielectric_constant": 14.847, "refractive_index": 2.075, "bulk_modulus_gpa": 95.771, "shear_modulus_gpa": 29.174, "electronic_dielectric_constant": 4.069, "hse06_gap_between_levels_at_gamma_ev": 2.464, "failures": [], "structure_from_the_learned_potential": {"cubic_cell_side_angstrom": 10.95, "positions_angstrom": {"Al": [[5.708, 9.033, 2.443], [10.463, 5.106, 2.78], [2.773, 2.456, 9.99], [9.597, 4.392, 7.291], [2.257, 7.805, 10.427]], "Ga": [[7.691, 10.608, 4.521], [7.645, 6.004, 9.308], [1.651, 0.069, 1.371]], "In": [[10.44, 10.563, 3.33], [0.064, 6.574, 5.3], [4.564, 10.595, 10.57], [8.407, 2.516, 4.233], [2.072, 7.756, 2.955], [7.712, 0.496, 1.066], [4.084, 6.345, 5.765], [6.714, 0.836, 7.474], [2.18, 8.297, 7.031], [3.028, 1.016, 6.733], [4.998, 3.205, 5.119], [7.261, 5.462, 5.604], [4.631, 7.202, 8.854], [10.027, 7.652, 0.655], [8.454, 7.691, 3.306], [10.137, 10.246, 6.594], [7.68, 9.286, 9.153], [4.749, 2.535, 1.817], [10.754, 2.739, 0.936], [5.306, 3.636, 8.282], [2.047, 4.479, 7.306], [7.619, 4.426, 1.557]], "O": [[4.873, 1.972, 6.849], [3.189, 6.274, 10.53], [6.041, 10.628, 9.105], [6.246, 9.629, 4.05], [0.133, 5.46, 7.144], [9.243, 7.295, 9.677], [10.891, 8.235, 6.658], [10.681, 0.172, 8.454], [9.606, 8.996, 2.151], [8.446, 0.652, 3.065], [1.412, 2.45, 6.836], [9.215, 1.665, 0.021], [0.526, 4.592, 1.379], [4.42, 8.303, 6.86], [9.305, 3.587, 2.584], [3.138, 5.873, 2.665], [5.963, 10.258, 1.196], [5.585, 4.769, 1.688], [9.087, 9.431, 4.731], [9.958, 3.409, 8.637], [6.964, 2.503, 8.624], [8.138, 10.184, 7.335], [2.209, 7.34, 5.131], [8.115, 4.7, 10.52], [3.257, 0.846, 9.39], [1.285, 8.072, 9.0], [3.251, 3.533, 8.683], [3.462, 0.519, 1.429], [3.729, 2.762, 3.545], [1.519, 9.858, 2.927], [8.644, 9.928, 10.821], [7.227, 1.158, 5.447], [3.572, 3.325, 0.339], [10.565, 0.785, 5.111], [5.661, 5.342, 9.414], [8.237, 5.478, 7.582], [1.944, 10.321, 7.209], [3.87, 0.013, 5.083], [9.098, 6.098, 1.896], [0.414, 1.178, 2.141], [6.7, 2.313, 1.292], [0.519, 4.277, 4.165], [0.964, 10.192, 10.873], [0.218, 6.746, 3.271], [5.548, 4.755, 6.559], [4.012, 8.735, 2.775], [6.799, 3.848, 4.198], [3.686, 8.785, 10.032], [9.358, 3.471, 5.833], [6.658, 7.566, 9.025], [1.21, 7.498, 0.857], [8.933, 6.311, 4.779], [1.073, 2.27, 10.256], [5.748, 6.655, 4.629], [3.052, 6.322, 7.659], [3.156, 4.445, 5.513], [6.647, 7.591, 2.197]], "Zn": [[10.168, 0.01, 10.317], [2.411, 4.317, 3.695], [1.64, 10.454, 9.1], [2.117, 5.468, 0.978], [0.191, 2.659, 5.245], [8.428, 2.967, 9.719], [3.389, 10.591, 3.319], [4.945, 9.408, 5.451], [5.176, 6.289, 2.807], [0.242, 2.022, 8.444], [4.616, 5.006, 0.045], [10.601, 7.237, 8.343]]}}, "structure_relaxed_by_dft": {"cubic_cell_side_angstrom": 10.92, "positions_angstrom": {"Al": [[5.693, 8.996, 2.415], [10.437, 5.118, 2.762], [2.767, 2.425, 9.946], [9.554, 4.387, 7.31], [2.239, 7.814, 10.405]], "Ga": [[7.68, 10.588, 4.525], [7.599, 6.0, 9.304], [1.656, 0.076, 1.365]], "In": [[10.415, 10.555, 3.323], [0.067, 6.519, 5.283], [4.559, 10.584, 10.525], [8.412, 2.505, 4.221], [2.065, 7.74, 2.953], [7.7, 0.47, 1.059], [4.085, 6.298, 5.754], [6.703, 0.848, 7.441], [2.164, 8.263, 6.994], [3.019, 0.984, 6.749], [5.007, 3.142, 5.096], [7.258, 5.428, 5.586], [4.602, 7.193, 8.836], [9.983, 7.681, 0.651], [8.411, 7.687, 3.31], [10.151, 10.214, 6.57], [7.69, 9.27, 9.099], [4.762, 2.52, 1.809], [10.708, 2.744, 0.936], [5.277, 3.624, 8.261], [2.029, 4.453, 7.281], [7.588, 4.435, 1.6]], "O": [[4.853, 1.954, 6.85], [3.198, 6.286, 10.502], [6.077, 10.658, 9.119], [6.265, 9.571, 4.017], [0.123, 5.439, 7.146], [9.217, 7.269, 9.654], [10.857, 8.187, 6.625], [10.622, 0.16, 8.443], [9.559, 9.005, 2.157], [8.426, 0.654, 3.054], [1.4, 2.425, 6.831], [9.193, 1.64, 0.026], [0.544, 4.58, 1.38], [4.406, 8.28, 6.855], [9.301, 3.588, 2.579], [3.126, 5.856, 2.66], [5.945, 10.23, 1.187], [5.549, 4.738, 1.705], [9.086, 9.406, 4.738], [9.938, 3.42, 8.665], [6.973, 2.536, 8.552], [8.123, 10.175, 7.279], [2.217, 7.295, 5.106], [8.064, 4.697, 10.528], [3.227, 0.82, 9.29], [1.278, 8.067, 8.967], [3.226, 3.519, 8.654], [3.47, 0.52, 1.407], [3.716, 2.714, 3.527], [1.522, 9.843, 2.935], [8.638, 9.86, 10.794], [7.159, 1.185, 5.408], [3.613, 3.28, 0.299], [10.473, 0.836, 5.093], [5.638, 5.334, 9.372], [8.205, 5.488, 7.576], [1.838, 10.286, 7.105], [3.888, 10.918, 5.094], [9.07, 6.1, 1.894], [0.415, 1.189, 2.135], [6.704, 2.3, 1.266], [0.515, 4.306, 4.177], [0.981, 10.13, 10.845], [0.211, 6.754, 3.258], [5.546, 4.714, 6.519], [4.002, 8.709, 2.779], [6.791, 3.834, 4.143], [3.663, 8.793, 9.998], [9.305, 3.488, 5.839], [6.616, 7.58, 9.049], [1.199, 7.48, 0.86], [8.91, 6.289, 4.757], [1.074, 2.236, 10.251], [5.753, 6.659, 4.627], [3.031, 6.291, 7.636], [3.154, 4.399, 5.499], [6.616, 7.542, 2.161]], "Zn": [[10.158, 0.0, 10.315], [2.416, 4.292, 3.68], [1.607, 10.389, 9.039], [2.113, 5.472, 0.959], [0.197, 2.68, 5.248], [8.377, 2.959, 9.731], [3.396, 10.583, 3.324], [4.949, 9.326, 5.403], [5.141, 6.273, 2.811], [0.222, 2.008, 8.433], [4.618, 4.999, 0.051], [10.566, 7.192, 8.315]]}}, "run_times": ["r²SCAN response to a field in our DFT code, 4 runs (99 to 101 atoms): 25 to 30 s each on one H100."]}